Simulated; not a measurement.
{"formula": "Pr2Zn3Ge6", "space_group": "Cmcm", "property": "optical response and colour of a metal", "method": {"name": "r²SCAN", "program": "our DFT code", "known_error": "In our tests on 21 metals, its reflectance near 633 nm missed the measured one by 4 percentage points in the median, but by 19 to 28 in copper, TiN and AuAl₂, and in an earlier test by 38 in VN."}, "notes": ["The spectrum is that of independent particles, without local fields or spin–orbit coupling. The free electrons' damping isn't calculated, but taken as 0.1 eV. The transitions between bands are smeared by 0.1 eV, and their lifetimes, which would smooth peaks and dips, are left out.", "A reflectance is a flat surface's at normal incidence, and the colour is that of its mirror reflection in daylight. They and ε are means over polarisations. The film is free-standing and has that mean ε, and the sunlight is AM1.5G. The sphere is far smaller than the wavelength, and a value for a range is a mean over photon energy.", "The 4f electrons of Pr are held in the core, so every transition from or to them is missing.", "The lowest plasmon is taken as the first energy at which ε₁ rises through zero with an ε₂ under 2, or under 5 if that zero is sharp. The strongest peak of energy loss can lie far higher. Over 8 eV ε₁ often grazes zero, so the plasmon can be many eV wide, and another zero could have counted. Its energy hasn't been tested against measurement.", "The remaining notes are on the crystal's structure and ground state.", "Pr is calculated as trivalent, with its 4f electrons held in the core, so their moment and levels are left out. Its PAW file is pslibrary's, regenerated with an added f projector that was set by agreement with VASP."], "values": {"unscreened_plasma_energy_of_free_electrons_eV": 2.9, "least_unscreened_plasma_energy_over_polarisations_eV": 1.69, "polarisation_of_plasmon_and_onset": "along c", "lowest_plasmon_eV": 14.98, "interband_onset_eV": null, "reflectance_percent": {"450 nm": 59, "550 nm": 55, "633 nm": 54, "650 nm": 55}, "permittivity_at_633_nm": {"ε1": 9.0, "ε2": 26}, "interband_ε2": {"0.5 eV": 40, "0.75 eV": 23, "1 eV": 24, "1.25 eV": 26, "1.5 eV": 29, "2 eV": 25, "3 eV": 23, "5 eV": 8.9}, "colour_CIELAB": {"L*": 79, "a*": 0, "b*": -3, "C*": 3}, "sunlight_absorbed_by_an_opaque_piece_percent": 44, "daylight_through_a_10_nm_film_percent": 16, "width_of_hyperbolic_range_eV": 0.0, "absorption_of_a_small_sphere_in_water_um2_per_um3": {"400 to 700 nm": 9.0, "700 to 1350 nm": 3.5}, "mean_interband_ε2_from_800_to_2500_nm": 27}, "structure": {"cell": {"a": 5.947, "b": 24.831, "c": 5.941}, "sites": [["Pr", "4c", 0, 0.1065, 0.25], ["Pr", "4c", 0, 0.3937, 0.25], ["Zn", "4c", 0, 0.6605, 0.25], ["Zn", "8e", 0.2383, 0, 0], ["Ge", "4c", 0, 0.5584, 0.25], ["Ge", "4c", 0, 0.9339, 0.25], ["Ge", "16h", 0.2143, 0.2017, 0.5355]], "relaxed_in": "r²SCAN", "starting_structure": "a measured one from the Crystallography Open Database"}, "ground_state": {"method": "r²SCAN", "program": "our DFT code", "energy_above_hull_meV_per_atom": 4, "magnetic_order_without_4f_moments": "none"}, "notes_on_the_results": {"notes": ["The free electrons' plasma energy is 2.90 eV (3.3 along a, 1.7 along b and 3.4 along c). The plasmon is given for light polarised along c, where the crystal conducts best. That polarisation's ε₁ first rises through zero at 0.78 eV, but with an ε₂ of 23 that is too damped to count as a plasmon. The lowest zero that is sharp, or has little loss, is the plasmon at 14.98 eV.", "Up to 8 eV, the mean ε₂ of the transitions between bands has a local peak of 29 at 1.5 eV. For light polarised along c, the ε₂ of the transitions between bands is already over 1 at 0.3 eV, the lowest energy that is looked at, so no onset is given. A clear window, in which it stays under 1 just above the plasmon, is looked for only where the plasmon lies under 5 eV.", "At 633 nm, depending on the polarisation, it reflects 57% along a, 50% along b and 55% along c, a contrast of 7 points.", "The absorption of a small sphere of it in water has no strong, clear peak between 0.5 and 5 eV, but rises to 54 μm² per μm³ by 5 eV. The sphere's plasmon needs ε₁ near −3.5 and a small ε₂.", "From 0.3 eV, the lowest energy that is looked at, to 0.77 eV, ε₁ is negative for one polarisation and positive for another, and that is the widest of several such stretches. But to count as hyperbolic it has to be larger in size than ε₂ in both, and no such range is 0.05 eV wide. Within that stretch it comes nearest at 0.66 eV, where ε is −12 + 31i along a, 14 + 29i along b and −15 + 31i along c."]}, "run_times": {"this_property": ["Our DFT code, r²SCAN single point with independent-particle optics (22 atoms, 144 k-points, 72-point k-mesh for the optics, 290 bands, k·p interpolation between the k-points): 88 s on 16 vCPUs (AMD EPYC)."]}}